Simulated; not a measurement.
{"formula": "HfPd4Al5", "space_group": "P4/mmm", "property": "electric field gradients and quadrupole couplings", "method": {"name": "r²SCAN", "program": "our DFT code", "known_error": "In our tests on 74 crystals, 83 quadrupole couplings of various elements lay typically 10% from the measured ones, and within 25% four times in five, though small ones can be far off."}, "notes": ["The gradients are for atoms at rest. Vzz is the tensor's principal value of largest size. A coupling is the size of eQVzz/h, for the isotope's tabulated quadrupole moment Q (Stone, IAEA, INDC(NDS)-0833, 2021). A site's number counts its element's sites in the structure's order.", "Spin–orbit coupling is left out, which can move the gradients at and beside Hf. In our tests it moved some heavy elements' by next to nothing, and Bi's in Bi₂Se₃ by over half."], "caution": "Some of these results are doubtful; see the notes after them.", "values": {"sites": {"Hf": {"Vzz_1e21_V_per_m2": 12.2, "asymmetry": 0.0, "isotope": "177Hf", "quadrupole_coupling_size_MHz": 995, "highest_NQR_line_MHz": 213}, "Pd1": {"Vzz_1e21_V_per_m2": 0.75, "asymmetry": 0.0, "isotope": "105Pd", "quadrupole_coupling_size_MHz": 12.0, "highest_NQR_line_MHz": 3.6}, "Pd2": {"Vzz_1e21_V_per_m2": 0.45, "asymmetry": 0.0, "isotope": "105Pd", "quadrupole_coupling_size_MHz": 7.18, "highest_NQR_line_MHz": 2.15}, "Al1": {"Vzz_1e21_V_per_m2": -0.17, "asymmetry": 0.0, "Vzz_axis": "along c", "isotope": "27Al", "quadrupole_coupling_size_MHz": 0.596, "highest_NQR_line_MHz": 0.179}, "Al2": {"Vzz_1e21_V_per_m2": -1.07, "asymmetry": 0.0, "Vzz_axis": "along c", "isotope": "27Al", "quadrupole_coupling_size_MHz": 3.8, "highest_NQR_line_MHz": 1.14}, "Al3": {"Vzz_1e21_V_per_m2": 0.04, "asymmetry": 0.0, "Vzz_axis": "along c", "isotope": "27Al", "quadrupole_coupling_size_MHz": 0.157, "highest_NQR_line_MHz": 0.047}}}, "structure": {"cell": {"a": 3.038, "c": 16.316}, "sites": [["Hf", "1a", 0, 0, 0], ["Pd", "2g", 0, 0, 0.2174], ["Pd", "2g", 0, 0, 0.4055], ["Al", "1d", 0.5, 0.5, 0.5], ["Al", "2h", 0.5, 0.5, 0.1237], ["Al", "2h", 0.5, 0.5, 0.3116]], "relaxed_in": "r²SCAN", "starting_structure": "a calculated one from the Alexandria database"}, "ground_state": {"method": "r²SCAN", "program": "our DFT code", "energy_above_hull_meV_per_atom": 46, "magnetic_order": "none"}, "notes_on_the_results": {"notes": ["At Al1, a coarser mesh of k-points changes the gradient by 14%.", "By Löwdin's projections, Al1's p orbital along the axis of Vzz holds 0.77 electrons, and the two across it 0.75 each on average; Al2's p orbital along the axis of Vzz holds 0.82 electrons, and the two across it 0.74 each on average; Al3's p orbital along the axis of Vzz holds 0.76 electrons, and the two across it 0.76 each on average. These counts move charge from anions to cations, so they compare only between sites with like neighbours, and to about 0.03 electron. In our tests an imbalance of under 0.2 electron followed the gradient poorly.", "The gradient at Pd1 and Pd2 is what is left of large parts that cancel. In our repeats of gradients over 0.3 × 10²¹ V/m² that passed our other checks, our DFT code's and VASP's sizes differed by over a quarter at 3 of 36 sites of Pd and 12 of 55 of Pt.", "At Hf, Pd1 and Pd2, a coarser mesh of k-points may change the gradient by up to a quarter, or by 0.04 × 10²¹ V/m² where it is small."]}, "run_times": {"this_property": ["Our DFT code, r²SCAN single point with electric field gradients, 2 runs (10 atoms): 11 s (1,350 k-points) and 16 s (2,646 k-points) on 16 vCPUs (AMD EPYC).", "Our DFT code, r²SCAN single point (10 atoms, 576 k-points): 20 s on 4 vCPUs (AMD EPYC).", "Together these used 8.5 vCPU-minutes."]}}